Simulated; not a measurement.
{"reaction": "Si(NEt2)4 + NH3 → Si(NH2)(NEt2)3 + HNEt2", "what": "Exchange of NEt2 in tetrakis(diethylamino)silane with NH3, in the gas", "ligands": {"NEt2": "diethylamido", "NH2": "amido"}, "about": "Each species is calculated as one uncharged molecule in vacuum, in its lowest form found, whatever its form in a real solid, liquid or vapour. Molecules are chosen to fill series, and some have never been made.", "series": ["Exchange of NEt2 in M(NEt2)4 with NH3, in the gas", "Exchange of X in SiX4 with NH3, in the gas", "Exchange of NEt2 in Si(NEt2)Z3 with NH3, in the gas", "Exchange of NEt2 in Si(NEt2)4 with a co-reactant, in the gas"], "method": {"program": "The DFT code, in Gaussian basis sets, with all electrons and scalar relativity (X2C).", "structures": "Shapes, conformers and spins were searched with the learned potential OrbMol-v2. The lowest few of each spin were then relaxed in PBE0-D3(BJ), which also gave the harmonic vibrations. That used x2c-TZVPPall on C and H, and the energies' basis on other atoms.", "energies": "Single points on those structures, each with a search for lower electronic states, in x2c-TZVPPall (quadruple zeta from K on) with added diffuse functions, and with no counterpoise correction. Open shells are unrestricted, and so is a singlet where that lowers it. Each species has the spin that is lowest in ωB97M-V, which is the main method. ωB97M(2) is a double hybrid.", "thermal_terms": "An ideal gas at 1 bar, of rigid rotors with PBE0-D3(BJ)'s unscaled harmonic vibrations. The entropy of modes under about 100 cm⁻¹ is damped by Grimme's formula. Only one conformer counts, so entropies and free energies of floppy molecules are rough. All the methods share these terms, and the spin–orbit shift.", "charges_and_bond_orders": "Intrinsic charges and spin populations come from the DFT code's own form of intrinsic atomic orbitals, and bond orders are Wiberg–Mayer indices in similar orbitals.", "spin_orbit_coupling": "Only degenerate radicals' first-order lowering is counted, from their PBE0 orbitals, or for a free atom from the DFT code's built-in PBE atom."}, "check_against_measurements": "This reaction counts as unchecked, as the check had too few cases like it. On 30 measured exchange enthalpies (nearly all the mean, per ligand, of replacing all of a centre's halides, methyls or hydrides with HF or water), ωB97M-V is off by a mean of 5 kJ/mol (11%), and passes the marks that were set beforehand.", "check_of_the_search": "Of 139 random reactions that were searched again, with 2.5 times the effort and other random starts, 0 of 263 species and 2 of 32 saddles came out over 4 kJ/mol lower. The largest fall in a barrier was 41 kJ/mol (13%). The reaction enthalpies moved by a mean of 0.1 kJ/mol (0.04%). That leaves out 1 whose repeat hadn't ended.", "products_less_reactants": {"enthalpy_at_298_K_kJ_per_mol": {"ωB97M-V": 6.4, "PBE0-D3(BJ)": -1.6, "r²SCAN-D4": -1.0, "ωB97M(2)": 3.7}, "agreement": "The 4 values leave its sign open, as at least one is within 4 kJ/mol of zero. They span 8 kJ/mol, or 125% of ωB97M-V's.", "its_parts_kJ_per_mol": {"ωB97M-V electronic energy": 6.4, "spin–orbit shift": 0.0, "PBE0-D3(BJ) zero-point energy": 1.6, "heating to 298 K": -1.6}, "PBE0-D3(BJ)_entropy_at_298_K_J_per_mol_K": 72, "ωB97M-V_Gibbs_energy_at_1_bar_kJ_per_mol": {"298 K": -15, "500 K": -29, "700 K": -42}, "D3(BJ)_dispersion's_part_of_PBE0's_value_kJ_per_mol": 30.3}, "barrier": {"path": "One step, in the reactant's spin, in which one molecule of the co-reactant binds to the centre, and passes a hydrogen to the leaving ligand's donor atom. No other mechanism was searched, and one may be faster. Any complex of the two reactants isn't calculated here. Where a Lewis acid meets a base such as NH3 or H2O, the barrier from their complex can be higher by 100 kJ/mol or more.", "search": "It's the lowest found in 48 tries with the learned potential OrbMol-v2, refined in PBE0-D3(BJ). It was followed downhill to both sides in PBE0-D3(BJ) too.", "check_against_measurements": "This kind of step is unchecked, as the check had no such case. A check on 9 measured activation energies (of β-hydride elimination from alkyls of B, Al and Ga, and of the decay of SiH4, Si2H6 and GeH4) missed its marks, as only 5 gave a saddle in PBE0. With ωB97M-V added for such saddles, 9 of the same cases give one, and ωB97M-V is off by a mean of 10 kJ/mol (6.3%), and most on Si2H6, whose saddle lies under its products. Its changes between like molecules are 83% off, and too few are clear for a verdict.", "from_the_separate_reactants_to_the_saddle_without_tunnelling": {"enthalpy_at_298_K_kJ_per_mol": {"ωB97M-V": 182.4, "PBE0-D3(BJ)": 171.4, "r²SCAN-D4": 171.0, "ωB97M(2)": 182.5}, "agreement": "The 4 values agree on its sign. They span 12 kJ/mol, or 6% of ωB97M-V's.", "its_parts_kJ_per_mol": {"ωB97M-V electronic energy": 186.1, "spin–orbit shift": 0.0, "PBE0-D3(BJ) zero-point energy": 3.2, "heating to 298 K": -7.0}, "PBE0-D3(BJ)_entropy_at_298_K_J_per_mol_K": -167, "ωB97M-V_Gibbs_energy_at_1_bar_kJ_per_mol": {"298 K": 232, "500 K": 265, "700 K": 297}, "D3(BJ)_dispersion's_part_of_PBE0's_value_kJ_per_mol": -19.5}, "saddle_in_PBE0-D3(BJ)": {"imaginary_wavenumber_cm⁻¹": 948, "breaking": [{"bond": "N–H", "length_Å": 1.363, "order": 0.37}, {"bond": "Si–N", "length_Å": 1.947, "order": 0.53}], "forming": [{"bond": "N–H", "length_Å": 1.193, "order": 0.49}, {"bond": "Si–N", "length_Å": 2.088, "order": 0.43}], "moving_hydrogen's_intrinsic_charge_e": 0.3, "centre's_intrinsic_charge_e": 1.41, "atoms_Å": "Si 0.000 0.000 0.000; C -3.820 0.052 0.972; C -2.418 -0.227 1.493; N -1.505 -0.751 0.502; C -1.931 -1.989 -0.121; C -2.251 -3.101 0.865; H -3.803 0.751 0.135; H -4.433 0.487 1.765; H -4.319 -0.859 0.637; H -1.988 0.691 1.891; H -2.506 -0.905 2.355; H -1.128 -2.326 -0.777; H -2.809 -1.842 -0.770; H -1.406 -3.295 1.528; H -3.117 -2.868 1.486; H -2.475 -4.023 0.325; C 0.938 3.320 -2.400; C 1.164 2.435 -1.188; N -0.072 1.816 -0.697; C -1.023 2.764 -0.101; C -2.250 2.988 -0.966; H 0.482 2.756 -3.216; H 1.889 3.723 -2.753; H 0.289 4.165 -2.167; H 1.631 3.015 -0.388; H 1.861 1.634 -1.439; H -1.311 2.400 0.887; H -0.517 3.719 0.065; H -2.957 3.647 -0.460; H -2.758 2.048 -1.179; H -1.984 3.442 -1.923; C 1.708 -2.898 0.947; C 2.266 -1.563 0.477; N 1.440 -0.866 -0.497; C 1.928 -1.030 -1.853; C 1.671 -2.386 -2.495; H 0.750 -2.755 1.446; H 1.549 -3.586 0.115; H 2.389 -3.372 1.659; H 2.435 -0.932 1.349; H 3.253 -1.725 0.030; H 3.012 -0.851 -1.847; H 1.520 -0.247 -2.491; H 2.193 -3.182 -1.963; H 2.024 -2.395 -3.530; H 0.606 -2.625 -2.490; C 1.453 2.749 2.332; C 1.686 1.335 1.812; N 0.513 0.495 1.657; C 0.301 -0.344 2.820; C -0.153 0.376 4.084; H 2.408 3.270 2.445; H 0.832 3.332 1.655; H 0.956 2.744 3.302; H 2.225 1.393 0.861; H 2.389 0.842 2.500; H -0.430 -1.109 2.568; H 1.228 -0.888 3.070; H 0.631 1.017 4.491; H -1.032 0.996 3.895; H -0.409 -0.353 4.857; N -0.759 -0.101 -1.943; H -0.526 1.200 -1.612; H -1.739 -0.343 -1.926; H -0.346 -0.584 -2.727"}}, "rates": {"method": "Transition-state theory for this one path, with no tunnelling or recrossing, for a free precursor molecule in 100 Pa of the co-reactant. It's capped where the step or its reverse would outrun the collisions of hard spheres 5 Å across. Where the two bind by over about 90 kJ/mol, most of the precursor can be held as their complex, and reacts more slowly than this. It's the forward rate alone, in the high-pressure limit, so a small molecule at a reactor's pressure can be far slower, and a surface far faster. The rates aren't checked against measurements, and an error of 10 kJ/mol changes one 8-fold at 300 °C. The methods share their entropies, whose error can be tenfold too, and isn't in the spread.", "200 °C": {"log10_of_the_rate_per_s": {"ωB97M-V": -18.8, "PBE0-D3(BJ)": -17.6, "r²SCAN-D4": -17.5, "ωB97M(2)": -18.8}, "spread_across_methods_in_powers_of_ten": 1.3, "in_ωB97M-V": {"set_by": "the saddle", "ΔH_kJ_per_mol": 183, "log10_of_the_prefactor_of_exp(−ΔH/RT)_per_s": 1.4}}, "300 °C": {"log10_of_the_rate_per_s": {"ωB97M-V": -15.2, "PBE0-D3(BJ)": -14.2, "r²SCAN-D4": -14.1, "ωB97M(2)": -15.2}, "spread_across_methods_in_powers_of_ten": 1.1, "in_ωB97M-V": {"set_by": "the saddle", "ΔH_kJ_per_mol": 183, "log10_of_the_prefactor_of_exp(−ΔH/RT)_per_s": 1.5}}, "400 °C": {"log10_of_the_rate_per_s": {"ωB97M-V": -12.6, "PBE0-D3(BJ)": -11.7, "r²SCAN-D4": -11.7, "ωB97M(2)": -12.6}, "spread_across_methods_in_powers_of_ten": 0.9, "in_ωB97M-V": {"set_by": "the saddle", "ΔH_kJ_per_mol": 184, "log10_of_the_prefactor_of_exp(−ΔH/RT)_per_s": 1.7}}}, "species": [{"species": "Si(NEt2)4", "name": "tetrakis(diethylamino)silane", "formula": "C16H40N4Si", "spin": "singlet", "starts_relaxed": {"by the learned potential": 56, "by DFT, until clearly higher": 2}, "in_PBE0-D3(BJ)": {"bonds_to_the_centre": [{"ligand": "NEt2", "count": 4, "distances_Å": {"Si–N": 1.724}, "bond_order": 0.81, "relaxed_force_constant_N_per_m": 409, "ligand's_intrinsic_charge_e": -0.37}], "angles_degrees": {"N–Si–N": [106, 111]}, "centre's_charge_e": {"intrinsic": 1.47, "Bader": 3.15}, "dipole_moment_D": 0.0, "highest_filled_level_eV": -5.8, "orbital_gap_eV": 5.64, "zero_point_energy_kJ_per_mol": 1474.0, "entropy_at_298_K_J_per_mol_K": 733, "strongest_harmonic_infrared_bands_[cm⁻¹,km/mol]": [[1063, 312], [1228, 273], [1242, 253], [2956, 282], [3123, 362]], "atoms_Å": "Si 0.000 0.000 0.000; C -3.391 -1.317 1.620; C -2.651 -0.248 0.832; N -1.559 -0.737 0.018; C -1.939 -1.630 -1.063; C -1.676 -3.101 -0.782; H -3.870 -2.043 0.960; H -4.174 -0.861 2.230; H -2.713 -1.860 2.282; H -3.382 0.287 0.204; H -2.246 0.491 1.526; H -1.414 -1.351 -1.982; H -3.004 -1.480 -1.281; H -0.611 -3.270 -0.620; H -2.207 -3.437 0.109; H -1.995 -3.720 -1.625; C 1.227 2.470 -2.873; C 1.219 2.081 -1.403; N 0.003 1.439 -0.950; C -1.192 2.264 -0.999; C -2.112 1.965 -2.172; H 1.063 1.601 -3.512; H 2.189 2.914 -3.139; H 0.453 3.205 -3.098; H 1.417 2.984 -0.804; H 2.048 1.398 -1.210; H -1.763 2.154 -0.071; H -0.888 3.318 -1.029; H -2.983 2.625 -2.162; H -2.465 0.934 -2.121; H -1.596 2.093 -3.125; C 3.158 -1.608 0.694; C 1.830 -2.047 0.098; N 1.176 -1.036 -0.717; C 1.294 -1.223 -2.148; C 2.710 -1.126 -2.691; H 3.866 -1.318 -0.083; H 3.012 -0.748 1.349; H 3.605 -2.413 1.283; H 1.979 -2.946 -0.513; H 1.168 -2.357 0.913; H 0.672 -0.469 -2.635; H 0.878 -2.201 -2.438; H 3.159 -0.160 -2.454; H 2.706 -1.244 -3.778; H 3.353 -1.906 -2.280; C 0.630 2.744 2.261; C 1.301 1.412 1.965; N 0.379 0.335 1.648; C 0.139 -0.610 2.719; C -0.547 -0.026 3.944; H 1.373 3.508 2.504; H 0.065 3.083 1.392; H -0.063 2.662 3.099; H 2.009 1.554 1.141; H 1.913 1.108 2.823; H -0.475 -1.419 2.318; H 1.087 -1.071 3.039; H 0.065 0.744 4.418; H -1.509 0.419 3.684; H -0.721 -0.809 4.686"}}, {"species": "NH3", "name": "ammonia", "formula": "H3N", "smiles": "N", "spin": "singlet"}, {"species": "Si(NH2)(NEt2)3", "name": "aminotris(diethylamino)silane", "formula": "C12H32N4Si", "spin": "singlet", "starts_relaxed": {"by the learned potential": 104, "by DFT, until clearly higher": 2}, "in_PBE0-D3(BJ)": {"bonds_to_the_centre": [{"ligand": "NH2", "count": 1, "distances_Å": {"Si–N": 1.721}, "bond_order": 0.83, "relaxed_force_constant_N_per_m": 380, "ligand's_intrinsic_charge_e": -0.38}, {"ligand": "NEt2", "count": 3, "distances_Å": {"Si–N": 1.725}, "bond_order": 0.81, "relaxed_force_constant_N_per_m": 406, "ligand's_intrinsic_charge_e": -0.37}], "angles_degrees": {"N–Si–N": [105, 106, 110, 112]}, "centre's_charge_e": {"intrinsic": 1.49, "Bader": 3.15}, "dipole_moment_D": 0.48, "highest_filled_level_eV": -5.89, "orbital_gap_eV": 5.65, "zero_point_energy_kJ_per_mol": 1173.7, "entropy_at_298_K_J_per_mol_K": 664, "strongest_harmonic_infrared_bands_[cm⁻¹,km/mol]": [[1056, 253], [1233, 220], [3045, 143], [3120, 245], [3127, 143]], "atoms_Å": "Si 0.000 0.000 0.000; N -0.115 -1.101 -1.317; H 0.559 -1.063 -2.064; H -0.998 -1.456 -1.642; C -3.172 1.547 -0.567; C -1.819 1.647 -1.258; N -0.675 1.543 -0.373; C -0.407 2.713 0.440; C 0.075 3.923 -0.347; H -3.984 1.650 -1.292; H -3.301 2.331 0.183; H -3.279 0.582 -0.067; H -1.739 0.854 -2.006; H -1.765 2.587 -1.817; H 0.356 2.441 1.172; H -1.295 3.004 1.021; H 0.983 3.689 -0.903; H 0.292 4.751 0.332; H -0.675 4.274 -1.058; C 3.368 2.079 0.167; C 2.494 1.045 -0.524; N 1.658 0.281 0.381; C 2.362 -0.591 1.301; C 3.100 -1.751 0.645; H 4.099 1.617 0.832; H 2.761 2.767 0.758; H 3.923 2.661 -0.573; H 3.135 0.386 -1.127; H 1.834 1.553 -1.231; H 3.068 -0.005 1.901; H 1.631 -0.987 2.008; H 3.567 -2.384 1.403; H 2.410 -2.364 0.061; H 3.890 -1.404 -0.024; C -0.538 0.267 3.539; C -1.455 -0.003 2.354; N -0.844 -0.768 1.286; C -0.773 -2.198 1.518; C -2.090 -2.915 1.268; H -1.066 0.821 4.319; H -0.170 -0.660 3.983; H 0.327 0.856 3.228; H -2.356 -0.522 2.703; H -1.802 0.948 1.946; H -0.439 -2.400 2.545; H -0.012 -2.622 0.861; H -2.002 -3.981 1.490; H -2.893 -2.512 1.888; H -2.389 -2.806 0.223"}}, {"species": "HNEt2", "name": "diethylamine", "formula": "C4H11N", "smiles": "CCNCC", "spin": "singlet"}], "run_times": ["search over shapes, conformers and spins, with the learned potential OrbMol-v2, 4 runs (4 to 61 atoms): 11 to 966 s each on 4 vCPUs (AMD EPYC).", "PBE0-D3(BJ) relaxations and vibrations, in the DFT code (61 atoms): 655 s on 32 vCPUs (AMD EPYC).", "single points in four functionals, with PBE0's charges and bond orders, in the DFT code, 2 runs (61 to 65 atoms): 327 to 722 s each on 32 vCPUs (AMD EPYC, Intel Xeon).", "PBE0-D3(BJ) relaxations and vibrations, in the DFT code, 2 runs (4 to 16 atoms): 7 to 40 s each on 4 vCPUs (AMD EPYC).", "single points in four functionals, with PBE0's charges and bond orders, in the DFT code, 2 runs (4 to 16 atoms): 15 to 66 s each on 4 vCPUs (AMD EPYC).", "PBE0-D3(BJ) relaxations and vibrations, in the DFT code (49 atoms): 481 s on 16 vCPUs (AMD EPYC).", "single points in four functionals, with PBE0's charges and bond orders, in the DFT code (49 atoms): 502 s on 16 vCPUs (AMD EPYC).", "search for the saddle point, with the learned potential OrbMol-v2 (65 atoms): 4,709 s on 4 vCPUs (AMD EPYC).", "PBE0-D3(BJ) saddle search and vibrations, in the DFT code (65 atoms): 2,720 s on 32 vCPUs (Intel Xeon)."]}